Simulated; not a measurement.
{"series": "The (11-24)[1-100] symmetric tilt boundary in hcp crystals", "what_changes": "the crystal", "about": "These values are gathered from the members' own records, and the series may have further members that aren't given here. A pair of members is compared in the methods that have both. The methods disagree on it if two put it in opposite orders, each by more than any stated margin, and it's otherwise too close to tell if one is within that margin. Signs are counted likewise. A percentage is null where the mean size is within the margin. Agreement between methods doesn't show that they're right.", "quantities": [{"quantity": "the boundary's energy, in J/m²", "methods_and_checks": [{"for": ["Co"], "about": "DFT at 0 K in the DFT code, on the lowest form that a search with potentials found, but for any that was set aside. The parted faces keep the boundary's repeat, with no larger reconstruction, and may keep part of the boundary. This sort missed its lab check, of clean boundaries in metals. The median of three of our higher-energy boundaries stood for a polycrystal. The energies were measured hot, and ours are at 0 K. Works of separation are unchecked."}, {"for": ["Hf", "Os", "Re", "Ru", "Ti", "Zr"], "about": "DFT at 0 K in the DFT code, on the lowest form that a search with potentials found, but for any that was set aside. r²SCAN relaxed it, and PBEsol and RPBE are single points, scaled to their own bulk volumes. The parted faces keep the boundary's repeat, with no larger reconstruction, and may keep part of the boundary. This sort missed its lab check, of clean boundaries in metals. The median of three of our higher-energy boundaries stood for a polycrystal. The energies were measured hot, and ours are at 0 K. Works of separation are unchecked."}], "members": [{"member": "Co"}, {"member": "Hf", "note": "A lower candidate was set aside, since its grains had distorted to their middles or its relaxation hadn't ended. With all its atoms free, the cleaved cell's thin grains or its second boundary changed, and r²SCAN's work of separation was 3.57 J/m². So the half of it around that boundary was held, which can leave the work a few per cent high. The grains are distorted even in their middles (an atom's neighbours lie up to 0.23 Å from their places), so the two boundaries interact. 78% of the cell's atoms fit neither grain, so this is a wide layer, perhaps of another phase, whose energy needn't be a sharp boundary's and may depend on the cell.", "r²SCAN": 0.622, "PBEsol": 0.63, "RPBE": 0.626}, {"member": "Os", "r²SCAN": 2.412, "PBEsol": 2.555, "RPBE": 2.238}, {"member": "Re", "r²SCAN": 1.603, "PBEsol": 1.82, "RPBE": 1.58}, {"member": "Ru", "r²SCAN": 1.985, "PBEsol": 2.144, "RPBE": 1.826}, {"member": "Ti", "note": "In our r²SCAN single points the ω phase lies about 15 meV an atom below hcp, so an ω-like core would be favoured. With all its atoms free, the cleaved cell's thin grains or its second boundary changed, and r²SCAN's work of separation was 3.32 J/m². So the half of it around that boundary was held, which can leave the work a few per cent high. The grains are distorted even in their middles (an atom's neighbours lie up to 0.14 Å from their places), so the two boundaries interact. 62% of the cell's atoms fit neither grain, so this is a wide layer, perhaps of another phase, whose energy needn't be a sharp boundary's and may depend on the cell.", "r²SCAN": 0.407, "PBEsol": 0.41, "RPBE": 0.436}, {"member": "Zr", "note": "In our r²SCAN single points the ω phase lies about 15 meV an atom below hcp, so an ω-like core would be favoured. A lower candidate was set aside, since its grains had distorted to their middles or its relaxation hadn't ended. With all its atoms free, the cleaved cell's thin grains or its second boundary changed, and r²SCAN's work of separation was 2.90 J/m². So the half of it around that boundary was held, which can leave the work a few per cent high. The grains are distorted even in their middles (an atom's neighbours lie up to 0.15 Å from their places), so the two boundaries interact. 54% of the cell's atoms fit neither grain, so this is a wide layer, perhaps of another phase, whose energy needn't be a sharp boundary's and may depend on the cell.", "r²SCAN": 0.494, "PBEsol": 0.52, "RPBE": 0.514}]}, {"quantity": "the work of separation, in J/m²", "methods_and_checks": [{"for": ["Co"], "about": "DFT at 0 K in the DFT code, on the lowest form that a search with potentials found, but for any that was set aside. The parted faces keep the boundary's repeat, with no larger reconstruction, and may keep part of the boundary. This sort missed its lab check, of clean boundaries in metals. The median of three of our higher-energy boundaries stood for a polycrystal. The energies were measured hot, and ours are at 0 K. Works of separation are unchecked."}, {"for": ["Hf", "Os", "Re", "Ru", "Ti", "Zr"], "about": "DFT at 0 K in the DFT code, on the lowest form that a search with potentials found, but for any that was set aside. r²SCAN relaxed it, and PBEsol and RPBE are single points, scaled to their own bulk volumes. The parted faces keep the boundary's repeat, with no larger reconstruction, and may keep part of the boundary. This sort missed its lab check, of clean boundaries in metals. The median of three of our higher-energy boundaries stood for a polycrystal. The energies were measured hot, and ours are at 0 K. Works of separation are unchecked."}], "members": [{"member": "Co"}, {"member": "Hf", "note": "A lower candidate was set aside, since its grains had distorted to their middles or its relaxation hadn't ended. With all its atoms free, the cleaved cell's thin grains or its second boundary changed, and r²SCAN's work of separation was 3.57 J/m². So the half of it around that boundary was held, which can leave the work a few per cent high. The grains are distorted even in their middles (an atom's neighbours lie up to 0.23 Å from their places), so the two boundaries interact. 78% of the cell's atoms fit neither grain, so this is a wide layer, perhaps of another phase, whose energy needn't be a sharp boundary's and may depend on the cell.", "r²SCAN": 3.84, "PBEsol": 3.82, "RPBE": 3.19}, {"member": "Os", "r²SCAN": 5.92, "PBEsol": 6.2, "RPBE": 5.03}, {"member": "Re", "r²SCAN": 5.62, "PBEsol": 5.91, "RPBE": 4.87}, {"member": "Ru", "r²SCAN": 5.03, "PBEsol": 5.4, "RPBE": 4.22}, {"member": "Ti", "note": "In our r²SCAN single points the ω phase lies about 15 meV an atom below hcp, so an ω-like core would be favoured. With all its atoms free, the cleaved cell's thin grains or its second boundary changed, and r²SCAN's work of separation was 3.32 J/m². So the half of it around that boundary was held, which can leave the work a few per cent high. The grains are distorted even in their middles (an atom's neighbours lie up to 0.14 Å from their places), so the two boundaries interact. 62% of the cell's atoms fit neither grain, so this is a wide layer, perhaps of another phase, whose energy needn't be a sharp boundary's and may depend on the cell.", "r²SCAN": 3.77, "PBEsol": 4.15, "RPBE": 3.37}, {"member": "Zr", "note": "In our r²SCAN single points the ω phase lies about 15 meV an atom below hcp, so an ω-like core would be favoured. A lower candidate was set aside, since its grains had distorted to their middles or its relaxation hadn't ended. With all its atoms free, the cleaved cell's thin grains or its second boundary changed, and r²SCAN's work of separation was 2.90 J/m². So the half of it around that boundary was held, which can leave the work a few per cent high. The grains are distorted even in their middles (an atom's neighbours lie up to 0.15 Å from their places), so the two boundaries interact. 54% of the cell's atoms fit neither grain, so this is a wide layer, perhaps of another phase, whose energy needn't be a sharp boundary's and may depend on the cell.", "r²SCAN": 3.36, "PBEsol": 3.46, "RPBE": 2.85}]}, {"quantity": "the excess volume, in Å³/Å²", "methods_and_checks": [{"for": ["Co"], "about": "DFT at 0 K in the DFT code, on the lowest form that a search with potentials found, but for any that was set aside. The parted faces keep the boundary's repeat, with no larger reconstruction, and may keep part of the boundary. This sort missed its lab check, of clean boundaries in metals. The median of three of our higher-energy boundaries stood for a polycrystal. The energies were measured hot, and ours are at 0 K. Works of separation are unchecked."}, {"for": ["Hf", "Os", "Re", "Ru", "Ti", "Zr"], "about": "DFT at 0 K in the DFT code, on the lowest form that a search with potentials found, but for any that was set aside. r²SCAN relaxed it, and PBEsol and RPBE are single points, scaled to their own bulk volumes. The parted faces keep the boundary's repeat, with no larger reconstruction, and may keep part of the boundary. This sort missed its lab check, of clean boundaries in metals. The median of three of our higher-energy boundaries stood for a polycrystal. The energies were measured hot, and ours are at 0 K. Works of separation are unchecked."}], "members": [{"member": "Co"}, {"member": "Hf", "note": "A lower candidate was set aside, since its grains had distorted to their middles or its relaxation hadn't ended. With all its atoms free, the cleaved cell's thin grains or its second boundary changed, and r²SCAN's work of separation was 3.57 J/m². So the half of it around that boundary was held, which can leave the work a few per cent high. The grains are distorted even in their middles (an atom's neighbours lie up to 0.23 Å from their places), so the two boundaries interact. 78% of the cell's atoms fit neither grain, so this is a wide layer, perhaps of another phase, whose energy needn't be a sharp boundary's and may depend on the cell.", "r²SCAN": 0.14}, {"member": "Os", "r²SCAN": 0.36}, {"member": "Re", "r²SCAN": 0.11}, {"member": "Ru", "r²SCAN": 0.33}, {"member": "Ti", "note": "In our r²SCAN single points the ω phase lies about 15 meV an atom below hcp, so an ω-like core would be favoured. With all its atoms free, the cleaved cell's thin grains or its second boundary changed, and r²SCAN's work of separation was 3.32 J/m². So the half of it around that boundary was held, which can leave the work a few per cent high. The grains are distorted even in their middles (an atom's neighbours lie up to 0.14 Å from their places), so the two boundaries interact. 62% of the cell's atoms fit neither grain, so this is a wide layer, perhaps of another phase, whose energy needn't be a sharp boundary's and may depend on the cell.", "r²SCAN": 0.16}, {"member": "Zr", "note": "In our r²SCAN single points the ω phase lies about 15 meV an atom below hcp, so an ω-like core would be favoured. A lower candidate was set aside, since its grains had distorted to their middles or its relaxation hadn't ended. With all its atoms free, the cleaved cell's thin grains or its second boundary changed, and r²SCAN's work of separation was 2.90 J/m². So the half of it around that boundary was held, which can leave the work a few per cent high. The grains are distorted even in their middles (an atom's neighbours lie up to 0.15 Å from their places), so the two boundaries interact. 54% of the cell's atoms fit neither grain, so this is a wide layer, perhaps of another phase, whose energy needn't be a sharp boundary's and may depend on the cell.", "r²SCAN": 0.17}]}]}